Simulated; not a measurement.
{"material": "amorphous Si₆₁La₃₄Al₅ oxynitride with 19% N", "nominal_atomic_percent": {"Al": 1.89, "La": 12.84, "N": 11.83, "O": 50.42, "Si": 23.03}, "how_its_cells_were_made": "The learned potential PET-MAD-S 1.6 cooled 6 melts of about 99 atoms (starting temperature 3700 to 4400 K) at 81 to 97 K/ps, with its pressure corrected to DFT's, to 45% of their starting temperature, and then to 300 K in a few ps. VASP, in r²SCAN+rVV10 without spin, then relaxed each glass's atoms and volume at 0 K. Springs kept the hot anions from pairing. So fast a quench leaves more disorder than a real glass has, and the composition may really crystallise or unmix.", "cell": "Number 5 of 6. One cell's values scatter about the glass's.", "atoms_in_the_cell": {"Al": 1, "La": 13, "N": 12, "O": 51, "Si": 24}, "structure": {"method": "A learned potential's quench, last relaxed in r²SCAN+rVV10 by our DFT code.", "cubic_cell_side_angstrom": 11.212, "positions_angstrom": {"Al": [[9.73, 1.17, 2.36]], "La": [[5.17, 9.71, 9.53], [1.54, 1.66, 3.25], [5.59, 5.76, 0.43], [0.38, 9.65, 0.8], [9.34, 2.37, 6.12], [10.54, 6.73, 7.7], [5.96, 9.12, 2.88], [4.14, 2.37, 6.92], [10.74, 9.34, 4.68], [7.49, 8.79, 6.47], [0.45, 3.42, 9.39], [3.81, 6.48, 8.21], [4.22, 5.17, 3.8]], "N": [[1.63, 2.11, 0.34], [2.79, 9.4, 2.24], [3.43, 6.96, 5.75], [0.15, 0.24, 10.24], [8.0, 6.59, 10.61], [6.39, 0.48, 3.88], [7.45, 8.83, 8.98], [7.62, 6.43, 7.72], [1.58, 7.23, 0.96], [10.09, 6.87, 0.63], [1.61, 4.65, 11.06], [4.36, 6.95, 2.18]], "O": [[7.55, 2.92, 4.02], [7.52, 5.05, 5.5], [0.09, 5.3, 2.41], [2.09, 3.61, 7.38], [5.62, 7.23, 9.62], [8.04, 0.33, 6.16], [9.07, 4.87, 3.46], [5.02, 8.55, 7.23], [0.55, 2.66, 5.27], [11.1, 0.07, 2.28], [5.99, 1.48, 0.33], [10.54, 1.61, 7.97], [2.03, 6.99, 3.49], [7.42, 11.02, 10.33], [2.49, 10.72, 0.0], [9.23, 9.21, 10.99], [9.25, 0.81, 4.03], [5.3, 4.92, 7.11], [2.54, 3.69, 2.43], [10.04, 5.06, 9.58], [10.89, 4.48, 6.92], [0.71, 10.55, 7.74], [2.48, 0.88, 9.07], [5.85, 7.89, 4.87], [0.67, 7.41, 5.78], [5.67, 1.98, 8.54], [7.92, 2.33, 9.98], [8.53, 1.13, 1.12], [1.44, 10.65, 4.82], [3.39, 1.11, 4.66], [6.44, 5.2, 3.01], [3.97, 9.63, 4.95], [3.83, 0.81, 1.73], [9.27, 4.36, 0.83], [2.95, 9.41, 8.83], [8.12, 9.67, 4.26], [7.56, 3.62, 7.67], [9.65, 8.42, 6.49], [5.38, 2.73, 2.57], [3.16, 11.15, 6.87], [6.18, 4.32, 9.87], [5.24, 3.0, 5.04], [3.56, 6.37, 10.55], [10.93, 8.13, 2.71], [4.96, 9.9, 0.62], [9.45, 10.51, 8.63], [7.57, 8.13, 1.59], [10.48, 2.77, 2.53], [1.32, 6.64, 9.27], [4.07, 3.29, 0.44], [1.75, 5.04, 5.19]], "Si": [[2.85, 7.7, 2.17], [4.8, 2.05, 1.24], [10.04, 4.29, 2.29], [7.87, 0.05, 4.56], [2.41, 3.53, 0.79], [1.96, 6.26, 10.75], [10.81, 0.17, 8.67], [8.65, 7.8, 0.49], [1.02, 3.93, 6.16], [7.56, 4.57, 3.95], [0.12, 6.82, 1.83], [7.2, 7.15, 9.17], [6.06, 2.12, 3.94], [2.97, 10.89, 5.23], [1.69, 0.81, 10.57], [6.75, 3.07, 9.06], [6.92, 5.06, 7.03], [4.5, 8.25, 5.71], [2.28, 10.69, 8.16], [9.38, 5.57, 10.94], [1.92, 6.7, 5.09], [8.44, 9.91, 9.72], [7.53, 1.25, 11.11], [3.56, 10.45, 1.22]]}}, "density": {"method": "The volume that VASP's r²SCAN+rVV10 gave after the learned potential's quench.", "known_error": "It was 4% from the measured density (root mean square) in 45 oxide glasses and dense films.", "g_per_cm3": 4.11}, "thermal_conductivity": {"method": "Calculated by the harmonic theory of Allen and Feldman, in r²SCAN+rVV10 without spin, by our plane-wave PAW DFT code. That relaxed the cell's atoms again at its volume, to 0.003 eV/Å, and found its force constants by perturbation theory, at 500 eV and Γ. They were interpolated to 4×4×4 wavevectors, with the long-ranged forces of the Born charges. A mode's diffusivity sums its couplings to the others by the heat flux, and we gave that sum's delta function a Gaussian's standard deviation of 1.3 meV, which is four spacings of the lower half of the modes. The modes have Bose–Einstein statistics, and the structure is frozen at every temperature. Anharmonicity, the long free paths of sound waves, any electrons' heat and a film's interfaces are left out.", "known_error": "It usually reads low, and it failed its check on films. For about 55 bulk oxide glasses at room temperature, it gave a median 0.8 of the measured value, and 0.65 to 1.1 for eight in ten. About a quarter of those were measured as diffusivities, which we multiplied by our own heat capacities. For 19 oxide and nitride films the median was 0.8 too, but that range was 0.5 to 1.6, and it predicted the changes between one laboratory's films no better than assuming none. In–Zn and In–Ga–Zn oxides read 0.45 to 0.75, and no oxide of Hf or Zr could be checked. Other temperatures are nearly unchecked, and the cold values can be much lower still, as Si₃N₄'s was at 100 K.", "cautions": ["Some of these results are doubtful; see the notes after them."], "at_300_k_w_per_m_k": 0.693, "along_x_y_and_z_at_300_k_w_per_m_k": [0.652, 0.704, 0.723], "by_temperature_w_per_m_k": {"100 K": 0.359, "150 K": 0.486, "200 K": 0.576, "250 K": 0.643, "300 K": 0.693, "400 K": 0.761, "500 K": 0.803, "600 K": 0.83}, "notes_on_the_results": {"cautions": ["In this cell, some interpolated modes away from Γ are imaginary, and are left out."]}}, "dielectric_response": {"method": "Perturbation theory in r²SCAN+rVV10 by our DFT code, on a shifted 2×2×2 mesh, with the ions' part from the harmonic modes at Γ. One soft mode can dominate that part in a cell.", "known_error": "These weren't themselves checked against measurements. In 356 oxide cells both constants were a median 2% above those of a method in VASP, whose static constant erred by about 25% against measured oxides. That one was 1.6 to 1.8 times too high for five of nine films with much La or Zr, and only 0.4 to 0.6 of the four highest measured constants, those of Nb₂O₅, SrTa₂O₆, LaLuO₃ and a bismuth borate.", "electronic_dielectric_constant": 3.31, "static_dielectric_constant": 14.2, "mean_born_charges_e": {"Al": 2.89, "La": 4.01, "N": -2.38, "O": -2.02, "Si": 3.19}}, "run_times": ["r²SCAN+rVV10 relaxation, perturbation theory with a field and Allen–Feldman sums in our DFT code (101 atoms): 452 s on 16 vCPUs (AMD EPYC)."]}